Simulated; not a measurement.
{"formula": "La2O2(O2)", "space_group": "C2/m", "property": "vacancy", "of": {"defect": "O vacancy", "site": ["O", "4i", 0.4271, 0, 0.5728], "charge": 0}, "method": {"name": "r²SCAN supercell, relaxed in a fixed cell", "program": "dft", "known_error": "In 25 pure metals the vacancy's energy was 0.3 eV from the measured one on average and up to 1.1 eV off, and O's in twelve oxides 0.8 eV and up to 1.9; no alloy or metallic compound was checked, and of magnetic compounds only two oxides, whose O vacancies were 0.3 and 0.9 eV too high."}, "notes": ["It is in a supercell of 72 atoms that repeats every 10.0 Å.", "In the compound the chemical potential of O is at most its element's, and wherever it is lower, the vacancy costs less by as much.", "Only the neutral defect was calculated, though in a crystal with a gap a charged one may cost less.", "An element's sites are numbered in the order in which the structure lists them.", "The remaining notes are on the crystal's structure and ground state.", "The gap in r²SCAN is typically 20 to 30% too narrow, by our tests."], "structure": {"cell": {"a": 6.811, "b": 4.126, "c": 6.684, "beta": 97.84}, "sites": [["La", "4i", 0.2009, 0, 0.2312], ["O", "4i", 0.1533, 0, 0.8614], ["O", "4i", 0.4271, 0, 0.5728]], "relaxed_in": "r²SCAN", "starting_structure": "a calculated one from the Open Quantum Materials Database"}, "values": {"formation_energy_with_its_atom_put_in_its_element_eV": 0.74, "the_same_with_no_atom_moved_eV": 1.27, "element_as": "O₂ molecules", "change_of_net_moment_muB": 0.0}, "ground_state": {"method": "r²SCAN", "program": "dft", "energy_above_hull_meV_per_atom": 0, "magnetic_order": "none"}, "notes_on_the_results": {"notes": ["Of the sites that DFT relaxed, the cheapest is O2.", "Relaxing moves the nearest atom, O, by 0.16 Å inwards.", "The crystal's gap in r²SCAN is 3.96 eV, and the vacancy leaves no level deep in it, and no free electrons or holes.", "A learned potential (PET-OMat) gave DFT its first guess, and found no other low minimum by pushing the atoms around this vacancy. A further site was relaxed only with that potential, which puts O1 higher, though it can misrank them."]}, "run_times": {"this_property": ["The learned potential PET-OMat, relaxations of a supercell with a vacancy (71 atoms, 2 defect positions): 42 s on 16 vCPUs (AMD EPYC).", "r²SCAN relaxation in a fixed cell, 2 runs (9 k-points, 5 steps): 39 s (72 atoms) and 41 s (71 atoms) on 16 vCPUs (AMD EPYC).", "r²SCAN single point, 4 runs (71 atoms): from 24 s (16 k-points) to 50 s (9 k-points, spin-polarised) on 16 vCPUs (AMD EPYC), summing to 2.3 min.", "r²SCAN single point, 2 runs (6 atoms): 7 s (192 k-points) and 7 s (108 k-points) on 4 vCPUs (AMD EPYC).", "Together these used 71 vCPU-minutes.", "Its runs, timed or not, include those on the perfect crystal, but not any shared ones behind its element's energy."]}}